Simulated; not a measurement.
{"property": "core-level binding energies and their shifts (XPS)", "molecule": "Ti(C5Me5)(OMe)3", "molecule_name": "trimethoxo(pentamethylcyclopentadienyl)titanium", "structure_from": "One conformer of a single free molecule, which r²SCAN+rVV10 in our DFT code relaxed from the learned potential OrbMol's. Some such vapours are largely dimers, and some of these compounds may never have been made.", "series": ["Core levels of compounds of Ti, as free molecules, changing the ligands"], "definition": "A binding energy is the energy that takes one electron out of that atom's core shell, with the other electrons relaxed and the nuclei held, as in the main line of an X-ray photoelectron spectrum (XPS). It counts from the vacuum level. A shift is this line less the other, so that a positive one is a higher binding energy. Its initial-state part is the change in the depth of the shell's Kohn–Sham level without a hole, and its final-state part is the rest, which is negative where the hole is better screened. Satellites, multiplets and vibrations are left out.", "method": "Plane-wave PAW DFT in VASP 6.6.1, in r²SCAN, HSE06, RPBE and PBEsol, all on that one structure, with a cutoff of 450 eV, real-space projectors, Gaussian smearing of 0.05 eV and a cube 19 Å wide, with the Coulomb kernel cut off. The PAW files are Ti_sv, C, H and O. Each energy is the difference of two self-consistent total energies, with and without the hole (ΔSCF). The hole is spherical and has no spin, and the rest of the core is frozen. The runs have no spin. The electron leaves the molecule. With a hole the bands' fillings are held, with few or no empty bands, so VASP's warnings of too few bands and of their order are expected. The energy is minimised until a step gains under 3 meV, or for at most 40 steps (twice, if those still gain over 30), in PBEsol from the ground state's orbitals, and then in each other functional from the last one's. That aims at the state which grows out of the ground state, though where the hole pulls an empty level down, electrons can drift into it. Charges are Bader's, from critic2, and count the hole's own. They're only a rough guide to a shift, since a hole makes its atom's basin swell, and the border between two atoms of one element moves easily.", "scale": "The calculation gives only differences, so each functional is made to match one measured line of each element, which no shift depends on: Ti 2p3/2 at 453.8 eV from the Fermi level in titanium (as given by the X-Ray Data Booklet), with HSE06 made to match r²SCAN on TiCl4 gas instead; C 1s at 290.84 eV in CH4 gas (as given by Wang and Chong, 2025); O 1s at 539.9 eV in H2O gas (as given by Ozaki et al., 2016). ", "known_errors": "Our lab check was on free molecules. r²SCAN missed 90 measured shifts between two gases or two atoms of one by 0.14 eV on average, or 7% of their mean size (HSE06 by 0.16 eV, RPBE by 0.21 eV and PBEsol by 0.17 eV), and by 0.8 at most, and had the right sign in 86 of the 86 of 0.2 eV or more. That met our own marks. A transition metal's own line in a compound is less sure: r²SCAN missed 6 measured shifts of Ti, Cr, Fe and Co between gases by 0.45 eV on average, or 18% (HSE06 by 0.30 eV). The scale of Ti is set in a metallic crystal, and carries over to other materials less well. On such scales r²SCAN's binding energies of gases were off from measurements by -0.1 to +0.1 eV for Sn, -1.2 to -0.3 eV for Ti, -1.1 to -0.3 eV for Cr, +0.3 to +0.4 eV for Fe and +0.2 to +0.9 eV for Co (at most 0.3%), and no other element was tested. A distance between such a line and another element's has that error too, and shifts between like compounds should be surer. On the molecules by which we chose the PAW files, r²SCAN's shifts differed on average from those of all-electron PySCF, whose whole core relaxes, by 0.09 eV for Ti (3%; 3 molecules; 0.10 eV in the final-state part alone), 0.05 eV for C (1%; 10 molecules; 0.03 eV in the final-state part alone) and 0.03 eV for O (2%; 8 molecules; 0.05 eV in the final-state part alone). A line also depends on its structure: bonds 0.02 Å shorter moved one molecule's Hf 4f by 0.22 eV.", "lines": [{"line": "Ti 2p3/2", "atom": "Ti1", "which_is": "Ti bonded to 3 O and 5 C", "atoms_like_it_with_itself": 1, "bond_lengths_ang": {"O": [1.81, 1.83, 1.85], "C": [2.36, 2.37, 2.39, 2.39, 2.41]}, "binding_energy_eV": {"r²SCAN": 461.47, "HSE06": 461.47, "RPBE": 461.26, "PBEsol": 461.24}, "shifts": [{"from": "free TiCl4's Ti bonded to 4 Cl", "eV": {"r²SCAN": -3.49, "HSE06": -3.49, "RPBE": -3.33, "PBEsol": -3.31}, "initial-state_part_in_r²SCAN_eV": -2.97, "final-state_part_in_r²SCAN_eV": -0.52}], "in_r²SCAN": {"bader_charge_without_and_with_the_hole_e": [2.09, 1.82]}}, {"line": "C 1s", "atom": "C2", "which_is": "C bonded to 3 H and C", "atoms_like_it_with_itself": 5, "bond_lengths_ang": {"H": [1.09, 1.09, 1.09], "C": [1.49]}, "binding_energy_eV": {"r²SCAN": 290.37, "HSE06": 290.41, "RPBE": 290.28, "PBEsol": 290.35}, "shifts": [{"from": "free CH4's C bonded to 4 H", "eV": {"r²SCAN": -0.48, "HSE06": -0.43, "RPBE": -0.56, "PBEsol": -0.49}, "initial-state_part_in_r²SCAN_eV": 0.48, "final-state_part_in_r²SCAN_eV": -0.96}], "in_r²SCAN": {"bader_charge_without_and_with_the_hole_e": [0.01, -1.12], "range_of_the_like_atoms'_initial-state_shifts_from_this_one_eV": [-0.27, 0.1]}}, {"line": "C 1s", "atom": "C3", "which_is": "C bonded to 3 C and Ti", "atoms_like_it_with_itself": 5, "bond_lengths_ang": {"C": [1.42, 1.42, 1.49], "Ti": [2.36]}, "binding_energy_eV": {"r²SCAN": 289.59, "HSE06": 289.73, "RPBE": 289.5, "PBEsol": 289.71}, "shifts": [{"from": "free CH4's C bonded to 4 H", "eV": {"r²SCAN": -1.25, "HSE06": -1.11, "RPBE": -1.34, "PBEsol": -1.13}, "initial-state_part_in_r²SCAN_eV": 0.72, "final-state_part_in_r²SCAN_eV": -1.97}], "in_r²SCAN": {"bader_charge_without_and_with_the_hole_e": [-0.26, -1.26], "range_of_the_like_atoms'_initial-state_shifts_from_this_one_eV": [-0.11, 0.02]}}, {"line": "C 1s", "atom": "C4", "which_is": "C bonded to 3 H and O", "atoms_like_it_with_itself": 3, "bond_lengths_ang": {"H": [1.1, 1.1, 1.1], "O": [1.4]}, "binding_energy_eV": {"r²SCAN": 291.47, "HSE06": 291.47, "RPBE": 291.34, "PBEsol": 291.42}, "shifts": [{"from": "free CH4's C bonded to 4 H", "eV": {"r²SCAN": 0.63, "HSE06": 0.63, "RPBE": 0.5, "PBEsol": 0.58}, "initial-state_part_in_r²SCAN_eV": 1.49, "final-state_part_in_r²SCAN_eV": -0.86}], "in_r²SCAN": {"bader_charge_without_and_with_the_hole_e": [0.57, -0.53], "range_of_the_like_atoms'_initial-state_shifts_from_this_one_eV": [-0.23, 0.19]}}, {"line": "O 1s", "atom": "O5", "which_is": "O bonded to C and Ti", "atoms_like_it_with_itself": 3, "bond_lengths_ang": {"C": [1.4], "Ti": [1.83]}, "binding_energy_eV": {"r²SCAN": 536.2, "HSE06": 536.16, "RPBE": 536.09, "PBEsol": 536.34}, "shifts": [{"from": "free H2O's O bonded to 2 H", "eV": {"r²SCAN": -3.7, "HSE06": -3.74, "RPBE": -3.81, "PBEsol": -3.56}, "initial-state_part_in_r²SCAN_eV": -0.87, "final-state_part_in_r²SCAN_eV": -2.83}], "in_r²SCAN": {"bader_charge_without_and_with_the_hole_e": [-1.15, -0.69], "range_of_the_like_atoms'_initial-state_shifts_from_this_one_eV": [-0.15, 0.23]}}], "agreement_of_the_functionals": {"shifts_whose_sign_they_agree_on": 5, "shifts_whose_sign_they_disagree_on": 0, "their_mean_span": "0.18 eV, or 9% of the shifts' mean size"}, "structure": {"about": "In Å. The atoms with lines are numbered.", "atoms": ["Ti1 0.00 0.00 0.00", "C2 0.14 0.98 -3.26", "C3 1.81 0.06 -1.52", "C4 -2.64 0.73 -1.19", "O5 -1.61 -0.15 -0.85", "C 1.94 2.53 1.29", "C 1.70 1.71 0.08", "C 0.78 2.04 -0.96", "C -0.08 3.26 -0.96", "C 0.86 1.03 -1.96", "C 2.18 -1.15 -2.30", "C 2.33 0.49 -0.27", "C 3.37 -0.21 0.55", "H 2.38 3.49 1.03", "H 2.62 2.03 1.98", "H 1.00 2.71 1.83", "H -0.59 3.38 0.00", "H -0.84 3.22 -1.74", "H 0.52 4.16 -1.12", "H -0.49 0.09 -3.34", "H 0.85 0.96 -4.09", "H -0.50 1.85 -3.40", "H 1.31 -1.70 -2.65", "H 2.76 -0.88 -3.19", "H 2.79 -1.84 -1.72", "H 4.33 0.31 0.48", "H 3.52 -1.24 0.22", "H 3.10 -0.24 1.61", "H -2.44 1.22 -2.16", "H -2.76 1.52 -0.44", "H -3.58 0.19 -1.28", "C 1.11 -2.81 0.84", "O 0.33 -1.70 0.53", "H 1.73 -3.11 -0.01", "H 0.46 -3.65 1.11", "H 1.77 -2.60 1.69", "C -1.51 0.31 2.37", "O -0.53 0.89 1.54", "H -2.41 0.03 1.80", "H -1.80 1.03 3.14", "H -1.13 -0.59 2.86"]}, "run_times": ["the ground state of a molecule in VASP, in PBEsol and then RPBE and then r²SCAN and then HSE06 (41 atoms): 408 s on 16 vCPUs (Intel Xeon).", "a core hole of a molecule in VASP, in PBEsol and then RPBE and then r²SCAN and then HSE06, 5 runs (41 atoms): 326 to 520 s each on 16 vCPUs (AMD EPYC, Intel Xeon)."]}